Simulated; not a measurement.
{"formula": "YbCrTeO6", "space_group": "P-31c", "property": "altermagnetism and spin splitting", "method": {"name": "r²SCAN+U (U = 1 eV on Cr)", "program": "dft", "known_error": "Its classing of a given order agreed with a second analysis for all 137 antiferromagnets in our tests, so it is as sure as the calculated order and structure."}, "notes": ["These values belong to the calculated collinear order, which may well not be the real one, and another order would have others.", "The values leave out spin–orbit coupling.", "The remaining notes are on the crystal's structure and ground state.", "r²SCAN binds trivalent Yb too weakly, by about 0.6 eV for each Yb atom beyond its usual error, and divalent YbCl₂ by 0.4, in our tests against measurement. It also puts Yb's filled 4f levels too high, which narrows the gap of a compound of divalent Yb or closes it.", "Beside the open 4f shell of trivalent Ce, Eu or Yb, the gap in r²SCAN+U usually opens at the 4f levels, and was 4 to 8 times too narrow in our tests on five oxides.", "r²SCAN+U can choose the wrong magnetic order, or give one to a crystal that really has none."], "caution": "The crystal's structure or ground state is in some doubt; see the notes after the results.", "values": {"is_altermagnet": false, "largest_spin_moment_within_a_sphere_μB": 2.39, "best_other_order_less_best_altermagnet_meV_per_magnetic_atom": -128}, "structure": {"cell": {"a": 5.104, "c": 9.589}, "sites": [["Yb", "2b", 0, 0, 0], ["Cr", "2c", "1/3", "2/3", 0.25], ["Te", "2d", "2/3", "1/3", 0.25], ["O", "12i", -0.0079, 0.3554, 0.139]], "relaxed_in": "r²SCAN+U (U = 1 eV on Cr)", "starting_structure": "a calculated one from the Open Quantum Materials Database"}, "ground_state": {"method": "r²SCAN+U", "program": "dft", "energy_above_hull_meV_per_atom": 0, "magnetic_order": "antiferromagnetic", "kind_of_order_is_decided_in_this_method": false}, "notes_on_the_results": {"notes": ["In the calculated order, Cr spins are opposed in 2/3 of the Cr–Cr pairs at 5.10 Å and in 2/3 at 5.63 Å. In the calculated order, Yb spins are parallel out to 4.79 Å, and opposed in 2/3 of the Yb–Yb pairs at 5.10 Å and in 2/3 at 7.00 Å. The real crystal's pattern can be another.", "It isn't an altermagnet, since a translation takes one spin's atoms to the other's, which makes the two spins' bands the same at every k-point. Of the orders that were searched, the best altermagnet lies 128 meV per Yb or Cr atom higher. That compares the best order of each sort on the structure and k-points of the search's rougher runs, and so leaves out what each gains by relaxing.", "The remaining notes are on the crystal's structure and ground state.", "The magnetic order is undecided, since the states that were compared may fill their orbitals differently.", "The ground state's band edges weren't searched for again with spin–orbit coupling, so its gap with that may be too wide."]}}